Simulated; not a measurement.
{"formula": "Cr", "space_group": "Im-3m", "property": "relaxed structure and ground state", "method": {"name": "PBE+D3", "program": "dft", "in_general": "The crystal is relaxed with density functional theory in a plane-wave PAW code, using PBE+D3, with spin. That is PBE, a GGA functional, with the D3(BJ) correction for dispersion forces. DFT starts from a learned potential's guess (PET-MAD or PET-OMat) where that lies near the starting structure, and from the starting structure too where the guess goes far. A few collinear magnetic orders are tried wherever a moment survives, and the relaxation keeps the starting symmetry unless such an order lowers it. All this is at 0 K, for perfectly ordered crystals, without zero-point energy, spin–orbit coupling or a Hubbard U."}, "structure": {"cell": {"a": 2.832}, "sites": [["Cr", "2a", 0, 0, 0]], "relaxed_in": "PBE+D3", "starting_structure": "a measured one from the Crystallography Open Database", "before_relaxation": {"space_group": "Im-3m", "cell": {"a": 2.884}, "sites": [["Cr", "2a", 0, 0, 0]]}}, "values": {"volume_Å3_per_atom": 11.36, "density_g_per_cm3": 7.6, "formation_energy_eV_per_atom": 0.0, "band_gap_eV": 0.0, "magnetic_order": "antiferromagnetic", "net_spin_moment_μB_per_formula_unit": 0.0, "largest_atomic_spin_moment_μB": 0.79}, "measured": ["Measured at an unlisted temperature: a = 2.884 Å (National Bureau of Standards (U.S.), Circular 539, 5, 1955; COD 5000220). The relaxed volume is 5.3% smaller."], "notes_on_the_results": {"notes": ["Relaxed Cr: space group Im-3m, 1 atom in the primitive cell, 11.36 Å³ per atom, 7.60 g/cm³", "Neighbours: Cr has 14 Cr (8 at 2.45 and 6 at 2.83 Å).", "Formation energy: 0.000 eV per atom, from antiferromagnetic bcc Cr (space group Im-3m).", "Magnetism: antiferromagnetic, with no net moment. Spins are opposed in all of the Cr–Cr pairs at 2.45 Å and in none at 2.83 Å. The spins form alternating (100) layers, 1.4 Å apart. The moments within atomic spheres, whose radii are about 0.4 of each atom's shortest bond and so grow with it, are Cr ±0.79 μB. DFT often gives a metal weak moments that the real one lacks, so these may not be real.", "This is the lowest state found from ten collinear starts. On the structure relaxed from parallel spins, rougher runs with fewer k-points give the states these energies in meV per Cr, by the share of Cr–Cr pairs that are opposed: this order (all at 2.44 Å), −6.0; no moments, 0. With each relaxed and with the full k-points, this state lies 4.7 meV per Cr below the state without moments.", "Band gap (PBE+D3): none, so it is a metal. The density of states at the Fermi level, averaged over about 0.1 eV, is 0.39 per eV per atom."]}, "run_times": {"this_calculation": ["PBE+D3 single point, 14 runs: from 1 s (1 atom, 9×9×9 k-mesh, spin-polarised) to 10 s (2 atoms, 2,916 k-points, spin-polarised, light settings) on 4 vCPUs, summing to 37 s.", "PBE+D3 relaxation, 8 runs: from 2 s (1 atom, 20×20×20 k-mesh, 4 steps) to 10 s (2 atoms, 10,976 k-points, spin-polarised, 4 steps) on 4 vCPUs, summing to 49 s.", "PBE+D3 single point with band energies (2 atoms, 9,826 k-points, bands at 285 k-points, spin-polarised): 5 s on 4 vCPUs (AMD EPYC).", "s-dftd3, D3 dispersion energies at several volumes (1 atom): 1 s on 4 vCPUs (Intel Xeon).", "Together these used 6.1 vCPU-minutes."]}}